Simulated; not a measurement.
{"formula": "ScAlO3", "space_group": "Pnma", "property": "relaxed structure and ground state", "method": {"name": "vdW-DF3-opt2", "program": "VASP 6.6.1", "in_general": "The crystal is relaxed with density functional theory in VASP, a plane-wave PAW code, using vdW-DF3-opt2, a nonlocal van der Waals functional, with spin. DFT starts from a learned potential's guess (PET-MAD or PET-OMat) where that lies near the starting structure, and from the starting structure too where the guess goes far. A few collinear magnetic orders are tried wherever a moment survives, and the relaxation keeps the starting symmetry unless such an order lowers it. All this is at 0 K, for perfectly ordered crystals, without zero-point energy, spin–orbit coupling or a Hubbard U. VASP gives the energies, forces and stresses, and our own optimiser moves the atoms and the cell, with the stress corrected for the finite cutoff."}, "structure": {"cell": {"a": 5.237, "b": 7.228, "c": 4.936}, "sites": [["Sc", "4c", 0.07, 0.25, 0.4781], ["Al", "4a", 0, 0, 0], ["O", "4c", 0.4545, 0.25, 0.6224], ["O", "8d", 0.1942, 0.5624, 0.6905]], "relaxed_in": "vdW-DF3-opt2", "starting_structure": "a measured one from the Crystallography Open Database", "before_relaxation": {"space_group": "Pnma", "cell": {"a": 5.231, "b": 7.2, "c": 4.936}, "sites": [["Sc", "4c", 0.0701, 0.25, 0.4794], ["Al", "4a", 0, 0, 0], ["O", "4c", 0.455, 0.25, 0.6201], ["O", "8d", 0.1941, 0.5611, 0.6909]]}}, "values": {"volume_Å3_per_atom": 9.34, "density_g_per_cm3": 4.26, "formation_energy_eV_per_atom": -3.519, "band_gap_eV": 4.63, "least_direct_gap_eV": 4.8, "magnetic_order": "none"}, "measured": ["Measured at 293 K: a = 5.231 Å, b = 7.200 Å and c = 4.936 Å (Yamanaka et al., Journal of Mineralogical and Petrological Sciences 95, 182, 2000; COD 1544886). The relaxed volume is 0.5% larger. In the measured cell, the relaxed fractional coordinates put every atom within 0.02 Å of its measured place."], "notes_on_the_results": {"notes": ["Relaxed ScAlO₃: space group Pnma, 20 atoms in the primitive cell, 9.34 Å³ per atom, 4.26 g/cm³", "Neighbours: Sc has 8 O at 2.06 to 2.57 Å [1 more O at 3.03 Å]. Al has 6 O (2 at 1.89, 2 at 1.91 and 2 at 1.92 Å) [AlO₆ octahedron]. O1 has 2 Al at 1.92 Å and 2 Sc at 2.06 and 2.14 Å. O2 has 2 Al at 1.89 and 1.91 Å (142° apart) and 3 Sc (1 at 2.11, 1 at 2.32 and 1 at 2.57 Å). The shortest Sc–Al distance is 2.89 Å, Sc–Sc 3.45 Å and Al–Al 3.60 Å.", "Formation energy: −3.519 eV per atom, from hcp Sc (space group P6_3/mmc), fcc Al (space group Fm-3m) and O₂ molecules.", "Magnetism: no moments survive from a start with parallel spins.", "Band gap (vdW-DF3-opt2): 4.63 eV, indirect, from Γ to a point near k = (0, 0, 0.43). The least direct gap is 4.80 eV, at Γ. Here k is in the reciprocal axes of the conventional cell."]}, "run_times": {"this_calculation": ["VASP, vdW-DF3-opt2 single point, 2 runs (20 atoms): 61 s (24 k-points, spin-polarised, light settings) and 69 s (96 k-points) on 32 vCPUs (AMD EPYC).", "The learned potential PET-OMat, finite-difference Hessian to precondition DFT's relaxation (20 atoms): 10 s on 4 vCPUs (Intel Xeon).", "VASP, vdW-DF3-opt2 relaxation (20 atoms, 24 k-points, 3 steps): 2.1 min on 32 vCPUs (AMD EPYC).", "VASP, vdW-DF3-opt2 single point with band energies (20 atoms, 72 k-points, bands at 120 k-points): 2.8 min on 32 vCPUs (Intel Xeon).", "Together these used 3.8 vCPU-hours."]}}